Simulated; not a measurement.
{"material": "amorphous Y₂O₃ on SiGe", "family": "amorphous insulators on silicon, germanium and other cubic channels", "design": {"channel": "SiGe", "host": "Y", "guest": null, "share": 0.3, "nitrogen": 0}, "what": "one periodic stack of amorphous Y₂O₃ and SiGe(001), with two interfaces", "formula": "Y46Ge44O85Si44", "method": "A stack is periodic, with two abrupt interfaces on SiGe(001), and has no native oxide, interlayer, hydrogen or fixed charge. The insulator has just enough extra anions to take the electrons of the faces' cut bonds. The channel is an unstrained, ordered cell of eight atoms, and not a random alloy. The insulator was melted and quenched between the faces by the learned potential PET-MAD, with every mass set to 25 u, under restraints that keep the channel whole, its back bonds free of anions, the anions apart and the film unpolarised. Then r²SCAN relaxed it for up to about eight steps at one k-point, with the channel's inner planes held, and lined up the two sides by the potentials at their atoms. The insulator's edges are medians over 6 cells of the glass alone, which PET-MAD quenched and r²SCAN relaxed. They are from PBE0 with 1/ε∞ of exact exchange, in one snapshot of PET-MAD's zero-point and 300 K vibrations. The channel's edges are HSE06's at r²SCAN's lattice, with the valence edge raised as spin–orbit coupling raises r²SCAN's. The code is our DFT code, but for the channel's lattice and spin–orbit shift and the glass's ε∞, which are VASP's.", "check_against_measurements": {"summary": "This method failed its check, against internal photoemission from one group on 12 channels and photoemission from seven groups on silicon. Between channels, a change in the insulator's conduction edge over the channel's valence edge was 0.68 eV off (root mean square), where 0.5 was allowed and predicting no change gives 0.70. A change of insulator was 0.69 eV off for electrons, against 0.64, and 0.87 for holes, against 0.92. Without silica, both were about twice as far off as predicting no change. Against internal photoemission, the conduction edges of insulators other than silica lay 0.5 eV too low on silicon, on average, and 0.5 eV too high on germanium. Barriers for holes were 0.7 eV too high on average, and Al₂O₃'s and HfO₂'s on silicon 0.9 to 2.3 eV too high. Nine of the alloy channels weren't compared, SiGe among them. The channel's gap, which the barrier for electrons subtracts, is unchecked, as are the density, the permittivity and the bonds.", "properties": {}}, "caveats": ["The potential feels no long-range field, and it sets where the ions near the interface end up, and so the interface's dipole. Melting eight pairs again in r²SCAN moved their mean barriers by up to 0.7 eV, and the standard errors leave that out.", "A stack has a gap if r²SCAN gives it over 0.3 eV at its one k-point. The others are averaged in, and the mean is unsound if they are the majority.", "By our own rule, a cell is partly crystallised if its cations' strongest Bragg peak is over half a perfect crystal's. Glassy ones have 0.15 to 0.4 of it, and some lie between.", "The hybrid's gaps of these glasses can miss those of real films by about 2 eV either way. Silica's is 9.9 eV against a measured 8.9 (Afanas'ev and Stesmans, 2000)."], "this_stack": {"electron_barrier_ev": 2.119, "hole_barrier_ev": 2.465, "r2scan_gap_at_one_k_point_ev": 0.986}, "mean_of_all_stacks": {"electron_barrier_ev": 1.813, "hole_barrier_ev": 2.77, "percent_with_a_gap": 100.0}, "partly_crystallised": false, "strongest_bragg_peak_of_the_cations": 0.381, "mean_atom_of_the_channel_faces": {"bonds_to_insulator_anions": 2.0, "bonds_to_insulator_cations": 0.0, "bonds_along_the_face": 0.0, "share_with_under_four_bonds": 0.0}, "largest_force_left_ev_angstrom": 0.065, "quench_ps": 13.8, "structure_from_learned_potential": {"lattice_angstrom": [[11.106, 0.0, 0.0], [0.0, 11.106, 0.0], [0.0, 0.0, 31.887]], "sites_fractional": [["Si", 0.0209, 0.0059, 0.436], ["Ge", 0.2305, 0.2205, 0.4405], ["Si", 0.9757, 0.4814, 0.4375], ["Ge", 0.2663, 0.7677, 0.4397], ["Si", 0.4791, 0.9769, 0.4425], ["Ge", 0.7642, 0.2761, 0.4379], ["Si", 0.5245, 0.5205, 0.4362], ["Ge", 0.7387, 0.7248, 0.4358], ["Si", 0.1208, 0.3728, 0.3969], ["Ge", 0.3818, 0.1189, 0.3948], ["Si", 0.1266, 0.8729, 0.392], ["Ge", 0.3832, 0.6291, 0.3945], ["Si", 0.6229, 0.3798, 0.3916], ["Ge", 0.878, 0.1223, 0.396], ["Si", 0.6172, 0.8732, 0.3966], ["Ge", 0.8799, 0.6186, 0.3904], ["Si", 0.0025, 0.2488, 0.3506], ["Ge", 0.2491, 0.0013, 0.3487], ["Si", 0.0037, 0.749, 0.3489], ["Ge", 0.2478, 0.5002, 0.3521], ["Si", 0.502, 0.2488, 0.3499], ["Ge", 0.7447, 0.9993, 0.3518], ["Si", 0.5037, 0.7515, 0.3492], ["Ge", 0.7468, 0.5005, 0.347], ["Si", 0.1223, 0.125, 0.3048], ["Ge", 0.3778, 0.375, 0.3048], ["Si", 0.1223, 0.625, 0.3048], ["Ge", 0.3778, 0.875, 0.3048], ["Si", 0.6223, 0.125, 0.3048], ["Ge", 0.8778, 0.375, 0.3048], ["Si", 0.6223, 0.625, 0.3048], ["Ge", 0.8778, 0.875, 0.3048], ["Si", 0.0027, 0.0, 0.2612], ["Ge", 0.2472, 0.25, 0.2612], ["Si", 0.0027, 0.5, 0.2612], ["Ge", 0.2472, 0.75, 0.2612], ["Si", 0.5027, 0.0, 0.2612], ["Ge", 0.7472, 0.25, 0.2612], ["Si", 0.5027, 0.5, 0.2612], ["Ge", 0.7472, 0.75, 0.2612], ["Si", 0.1223, 0.375, 0.2177], ["Ge", 0.3778, 0.125, 0.2177], ["Si", 0.1223, 0.875, 0.2177], ["Ge", 0.3778, 0.625, 0.2177], ["Si", 0.6223, 0.375, 0.2177], ["Ge", 0.8778, 0.125, 0.2177], ["Si", 0.6223, 0.875, 0.2177], ["Ge", 0.8778, 0.625, 0.2177], ["Si", 0.0027, 0.25, 0.1741], ["Ge", 0.2472, 0.0, 0.1741], ["Si", 0.0027, 0.75, 0.1741], ["Ge", 0.2472, 0.5, 0.1741], ["Si", 0.5027, 0.25, 0.1741], ["Ge", 0.7472, 0.0, 0.1741], ["Si", 0.5027, 0.75, 0.1741], ["Ge", 0.7472, 0.5, 0.1741], ["Si", 0.1223, 0.125, 0.1306], ["Ge", 0.3778, 0.375, 0.1306], ["Si", 0.1223, 0.625, 0.1306], ["Ge", 0.3778, 0.875, 0.1306], ["Si", 0.6223, 0.125, 0.1306], ["Ge", 0.8778, 0.375, 0.1306], ["Si", 0.6223, 0.625, 0.1306], ["Ge", 0.8778, 0.875, 0.1306], ["Si", 0.0096, 0.9945, 0.0871], ["Ge", 0.2523, 0.2478, 0.0868], ["Si", 0.0035, 0.4975, 0.0867], ["Ge", 0.2574, 0.743, 0.0855], ["Si", 0.504, 0.9988, 0.0863], ["Ge", 0.7484, 0.2517, 0.0891], ["Si", 0.5007, 0.4996, 0.0875], ["Ge", 0.7552, 0.7462, 0.0859], ["Si", 0.1222, 0.3684, 0.0442], ["Ge", 0.3897, 0.1325, 0.042], ["Si", 0.1406, 0.8752, 0.0429], ["Ge", 0.3882, 0.6173, 0.0388], ["Si", 0.6225, 0.376, 0.0464], ["Ge", 0.8833, 0.1292, 0.0487], ["Si", 0.6259, 0.8712, 0.0439], ["Ge", 0.8889, 0.6228, 0.0403], ["Si", 0.0272, 0.219, 0.0029], ["Ge", 0.2572, 0.0184, 0.9958], ["Si", 0.0371, 0.7366, 0.001], ["Ge", 0.2285, 0.5029, 0.9975], ["Si", 0.5269, 0.2477, 0.9989], ["Ge", 0.7367, 0.0272, 0.0059], ["Si", 0.5398, 0.726, 0.9991], ["Ge", 0.7386, 0.501, 0.001], ["O", 0.7461, 0.0717, 0.5909], ["Y", 0.681, 0.1667, 0.6536], ["Y", 0.0079, 0.7483, 0.5086], ["O", 0.0381, 0.933, 0.7448], ["O", 0.7588, 0.4286, 0.9521], ["O", 0.9633, 0.4126, 0.7735], ["O", 0.4631, 0.7169, 0.8261], ["Y", 0.4739, 0.1239, 0.9112], ["O", 0.0131, 0.5541, 0.4792], ["O", 0.8194, 0.0269, 0.9593], ["O", 0.3083, 0.8095, 0.6431], ["O", 0.3454, 0.227, 0.8775], ["O", 0.8905, 0.9441, 0.8161], ["O", 0.6432, 0.9837, 0.7938], ["O", 0.1596, 0.3988, 0.8461], ["O", 0.8818, 0.2004, 0.6728], ["Y", 0.1137, 0.692, 0.9075], ["Y", 0.7581, 0.5988, 0.9063], ["O", 0.3107, 0.6387, 0.8955], ["Y", 0.4856, 0.2653, 0.4977], ["O", 0.8842, 0.3768, 0.4554], ["Y", 0.1689, 0.9176, 0.614], ["Y", 0.9877, 0.774, 0.6989], ["O", 0.5773, 0.6074, 0.7516], ["O", 0.9, 0.6714, 0.5607], ["O", 0.6923, 0.7849, 0.8855], ["O", 0.7863, 0.4562, 0.5499], ["Y", 0.7412, 0.3058, 0.8327], ["O", 0.3614, 0.581, 0.6011], ["Y", 0.5006, 0.431, 0.6146], ["O", 0.5311, 0.041, 0.4838], ["O", 0.665, 0.2653, 0.7148], ["O", 0.847, 0.698, 0.6516], ["O", 0.2858, 0.2313, 0.4923], ["Y", 0.0468, 0.8167, 0.8047], ["Y", 0.0425, 0.2482, 0.6337], ["O", 0.473, 0.2989, 0.9554], ["O", 0.6776, 0.8163, 0.5733], ["Y", 0.8027, 0.5093, 0.6244], ["O", 0.6049, 0.3606, 0.7918], ["O", 0.2376, 0.3193, 0.6211], ["O", 0.2423, 0.8748, 0.8076], ["Y", 0.9771, 0.496, 0.8359], ["O", 0.1127, 0.3437, 0.6935], ["O", 0.4521, 0.9741, 0.5992], ["O", 0.7514, 0.4888, 0.6949], ["Y", 0.8519, 0.3248, 0.7249], ["O", 0.1119, 0.1038, 0.9872], ["O", 0.9997, 0.8068, 0.9587], ["Y", 0.4863, 0.7587, 0.8949], ["O", 0.6331, 0.6061, 0.4558], ["O", 0.4764, 0.7958, 0.9621], ["O", 0.1514, 0.539, 0.5552], ["O", 0.5287, 0.7614, 0.6711], ["Y", 0.4016, 0.4521, 0.9037], ["O", 0.2783, 0.5707, 0.7559], ["Y", 0.4575, 0.8898, 0.7939], ["O", 0.9584, 0.2366, 0.5501], ["O", 0.9892, 0.4271, 0.6133], ["Y", 0.7494, 0.2563, 0.5562], ["O", 0.647, 0.6321, 0.9826], ["Y", 0.0618, 0.0803, 0.53], ["Y", 0.9819, 0.4483, 0.541], ["Y", 0.2884, 0.6169, 0.8221], ["O", 0.4595, 0.9554, 0.8714], ["O", 0.405, 0.2898, 0.7471], ["O", 0.4045, 0.4567, 0.835], ["Y", 0.5569, 0.4276, 0.7253], ["O", 0.6909, 0.2551, 0.4864], ["O", 0.9815, 0.9413, 0.4791], ["Y", 0.3105, 0.2839, 0.8115], ["O", 0.0072, 0.9009, 0.6465], ["O", 0.8038, 0.7477, 0.4854], ["O", 0.1118, 0.1111, 0.4564], ["O", 0.7653, 0.5058, 0.8441], ["Y", 0.2218, 0.009, 0.7498], ["O", 0.9542, 0.5795, 0.9015], ["Y", 0.4859, 0.7389, 0.6018], ["Y", 0.7972, 0.221, 0.929], ["Y", 0.0049, 0.992, 0.9274], ["O", 0.9216, 0.3077, 0.8696], ["O", 0.5598, 0.5632, 0.8941], ["O", 0.2112, 0.719, 0.4884], ["Y", 0.6908, 0.6879, 0.6998], ["O", 0.5488, 0.1829, 0.554], ["O", 0.1327, 0.633, 0.9828], ["Y", 0.5802, 0.5523, 0.8185], ["O", 0.0133, 0.6738, 0.7588], ["Y", 0.3493, 0.6766, 0.6984], ["O", 0.371, 0.8849, 0.4548], ["O", 0.1749, 0.0987, 0.5858], ["Y", 0.3401, 0.5546, 0.53], ["O", 0.8254, 0.1855, 0.7844], ["O", 0.1446, 0.6292, 0.6794], ["O", 0.4685, 0.2302, 0.6435], ["Y", 0.1041, 0.5121, 0.7347], ["O", 0.2356, 0.4307, 0.9476], ["O", 0.3667, 0.8635, 0.732], ["Y", 0.1813, 0.5131, 0.6218], ["O", 0.0393, 0.8933, 0.5591], ["O", 0.1021, 0.88, 0.8816], ["Y", 0.5599, 0.1536, 0.759], ["Y", 0.6933, 0.6404, 0.5354], ["O", 0.65, 0.1889, 0.8821], ["O", 0.598, 0.0368, 0.7037], ["Y", 0.8187, 0.9873, 0.7539], ["Y", 0.5971, 0.9904, 0.5538], ["O", 0.4148, 0.3722, 0.5543], ["Y", 0.7267, 0.9591, 0.8569], ["O", 0.3942, 0.0806, 0.7922], ["O", 0.4158, 0.4743, 0.6787], ["O", 0.102, 0.6528, 0.8395], ["Y", 0.3108, 0.2812, 0.6862], ["O", 0.6918, 0.3351, 0.6172], ["O", 0.1064, 0.1255, 0.8894], ["O", 0.6303, 0.1468, 0.9819], ["O", 0.4933, 0.6754, 0.5354], ["O", 0.3127, 0.0211, 0.9443], ["Y", 0.4381, 0.954, 0.6725], ["Y", 0.1157, 0.3112, 0.9048], ["Y", 0.3635, 0.1873, 0.5878], ["O", 0.4512, 0.4562, 0.4737], ["O", 0.8692, 0.0724, 0.8855], ["O", 0.1628, 0.1307, 0.805], ["O", 0.6254, 0.5853, 0.607], ["O", 0.277, 0.0791, 0.6867], ["Y", 0.9801, 0.1397, 0.8308], ["Y", 0.2507, 0.0117, 0.8593], ["O", 0.8064, 0.8185, 0.7267], ["Y", 0.8656, 0.8329, 0.6003], ["O", 0.976, 0.2687, 0.9587]]}, "structure_after_r2scan": {"lattice_angstrom": [[11.106, 0.0, 0.0], [0.0, 11.106, 0.0], [0.0, 0.0, 31.887]], "sites_fractional": [["Si", 0.0165, 0.0066, 0.4343], ["Ge", 0.2236, 0.2215, 0.4385], ["Si", 0.9695, 0.483, 0.435], ["Ge", 0.2624, 0.7711, 0.4369], ["Si", 0.4733, 0.9795, 0.44], ["Ge", 0.7579, 0.2779, 0.4358], ["Si", 0.5199, 0.5246, 0.4339], ["Ge", 0.7363, 0.7275, 0.4339], ["Si", 0.1173, 0.3738, 0.3962], ["Ge", 0.377, 0.1219, 0.3936], ["Si", 0.123, 0.8743, 0.3907], ["Ge", 0.3792, 0.6322, 0.3926], ["Si", 0.619, 0.3809, 0.3904], ["Ge", 0.8722, 0.1231, 0.3956], ["Si", 0.6148, 0.8741, 0.396], ["Ge", 0.876, 0.6216, 0.3888], ["Si", 0.0001, 0.248, 0.3502], ["Ge", 0.248, 0.0005, 0.3478], ["Si", 0.0024, 0.7493, 0.3478], ["Ge", 0.2465, 0.499, 0.351], ["Si", 0.5001, 0.2489, 0.3489], ["Ge", 0.7432, 0.9981, 0.3508], ["Si", 0.503, 0.7522, 0.3483], ["Ge", 0.7453, 0.4995, 0.3461], ["Si", 0.1223, 0.125, 0.3048], ["Ge", 0.3778, 0.375, 0.3048], ["Si", 0.1223, 0.625, 0.3048], ["Ge", 0.3778, 0.875, 0.3048], ["Si", 0.6223, 0.125, 0.3048], ["Ge", 0.8778, 0.375, 0.3048], ["Si", 0.6223, 0.625, 0.3048], ["Ge", 0.8778, 0.875, 0.3048], ["Si", 0.0027, 0.0, 0.2612], ["Ge", 0.2472, 0.25, 0.2612], ["Si", 0.0027, 0.5, 0.2612], ["Ge", 0.2472, 0.75, 0.2612], ["Si", 0.5027, 0.0, 0.2612], ["Ge", 0.7472, 0.25, 0.2612], ["Si", 0.5027, 0.5, 0.2612], ["Ge", 0.7472, 0.75, 0.2612], ["Si", 0.1223, 0.375, 0.2177], ["Ge", 0.3778, 0.125, 0.2177], ["Si", 0.1223, 0.875, 0.2177], ["Ge", 0.3778, 0.625, 0.2177], ["Si", 0.6223, 0.375, 0.2177], ["Ge", 0.8778, 0.125, 0.2177], ["Si", 0.6223, 0.875, 0.2177], ["Ge", 0.8778, 0.625, 0.2177], ["Si", 0.0027, 0.25, 0.1741], ["Ge", 0.2472, 0.0, 0.1741], ["Si", 0.0027, 0.75, 0.1741], ["Ge", 0.2472, 0.5, 0.1741], ["Si", 0.5027, 0.25, 0.1741], ["Ge", 0.7472, 0.0, 0.1741], ["Si", 0.5027, 0.75, 0.1741], ["Ge", 0.7472, 0.5, 0.1741], ["Si", 0.1223, 0.125, 0.1306], ["Ge", 0.3778, 0.375, 0.1306], ["Si", 0.1223, 0.625, 0.1306], ["Ge", 0.3778, 0.875, 0.1306], ["Si", 0.6223, 0.125, 0.1306], ["Ge", 0.8778, 0.375, 0.1306], ["Si", 0.6223, 0.625, 0.1306], ["Ge", 0.8778, 0.875, 0.1306], ["Si", 0.0068, 0.9966, 0.0868], ["Ge", 0.2501, 0.2497, 0.0864], ["Si", 0.0, 0.4994, 0.086], ["Ge", 0.2544, 0.745, 0.0848], ["Si", 0.5013, 0.9999, 0.086], ["Ge", 0.7457, 0.2542, 0.0889], ["Si", 0.4972, 0.5017, 0.0869], ["Ge", 0.7526, 0.748, 0.0854], ["Si", 0.1172, 0.3685, 0.0432], ["Ge", 0.385, 0.1324, 0.0411], ["Si", 0.1341, 0.8754, 0.0417], ["Ge", 0.3833, 0.6189, 0.0371], ["Si", 0.6178, 0.3769, 0.0456], ["Ge", 0.8785, 0.1299, 0.0481], ["Si", 0.6218, 0.8721, 0.0428], ["Ge", 0.8829, 0.6236, 0.0386], ["Si", 0.0181, 0.2209, 0.0015], ["Ge", 0.2476, 0.0212, 0.9953], ["Si", 0.0311, 0.7367, 0.9992], ["Ge", 0.2206, 0.5039, 0.9961], ["Si", 0.5222, 0.2475, 0.9979], ["Ge", 0.7321, 0.0284, 0.0052], ["Si", 0.5338, 0.7291, 0.9971], ["Ge", 0.7302, 0.5024, 0.9991], ["O", 0.7282, 0.0817, 0.5885], ["Y", 0.6574, 0.1781, 0.6503], ["Y", 0.0055, 0.7467, 0.5096], ["O", 0.0171, 0.9376, 0.7426], ["O", 0.746, 0.4302, 0.9499], ["O", 0.9412, 0.4242, 0.7697], ["O", 0.4516, 0.7249, 0.8229], ["Y", 0.4527, 0.1291, 0.9095], ["O", 0.0045, 0.5564, 0.4766], ["O", 0.8113, 0.026, 0.9579], ["O", 0.2842, 0.8179, 0.6407], ["O", 0.3272, 0.2415, 0.8769], ["O", 0.8702, 0.9472, 0.8136], ["O", 0.6239, 0.9951, 0.7914], ["O", 0.1293, 0.3798, 0.8431], ["O", 0.8579, 0.2188, 0.6679], ["Y", 0.0954, 0.6897, 0.904], ["Y", 0.7384, 0.6003, 0.904], ["O", 0.293, 0.6447, 0.8914], ["Y", 0.4756, 0.2737, 0.4948], ["O", 0.8777, 0.3786, 0.4526], ["Y", 0.1483, 0.9351, 0.6156], ["Y", 0.9631, 0.7822, 0.6959], ["O", 0.5577, 0.6118, 0.7489], ["O", 0.883, 0.6745, 0.5592], ["O", 0.6731, 0.7882, 0.8822], ["O", 0.7669, 0.4631, 0.5463], ["Y", 0.7175, 0.3035, 0.8307], ["O", 0.343, 0.5917, 0.5969], ["Y", 0.4809, 0.4427, 0.6116], ["O", 0.5239, 0.0447, 0.4812], ["O", 0.6416, 0.2736, 0.7121], ["O", 0.8248, 0.7057, 0.649], ["O", 0.2795, 0.2359, 0.4899], ["Y", 0.0239, 0.8172, 0.802], ["Y", 0.0205, 0.262, 0.6297], ["O", 0.4653, 0.2954, 0.9544], ["O", 0.6625, 0.8248, 0.5695], ["Y", 0.7824, 0.5182, 0.6218], ["O", 0.58, 0.361, 0.7896], ["O", 0.2153, 0.3343, 0.6165], ["O", 0.2249, 0.8671, 0.8041], ["Y", 0.9569, 0.4896, 0.8345], ["O", 0.0923, 0.3519, 0.6901], ["O", 0.4393, 0.9727, 0.5965], ["O", 0.7279, 0.4963, 0.6915], ["Y", 0.8285, 0.3342, 0.7222], ["O", 0.1042, 0.1075, 0.9854], ["O", 0.9916, 0.8048, 0.9567], ["Y", 0.4693, 0.7637, 0.8923], ["O", 0.6291, 0.6094, 0.453], ["O", 0.4713, 0.7969, 0.9594], ["O", 0.1275, 0.5664, 0.5515], ["O", 0.5067, 0.7677, 0.6677], ["Y", 0.3818, 0.4595, 0.8992], ["O", 0.2569, 0.5832, 0.752], ["Y", 0.4435, 0.8962, 0.7903], ["O", 0.9416, 0.2455, 0.5493], ["O", 0.9704, 0.4412, 0.6098], ["Y", 0.7327, 0.2641, 0.5541], ["O", 0.6402, 0.6346, 0.98], ["Y", 0.0404, 0.0839, 0.5288], ["Y", 0.9612, 0.459, 0.5388], ["Y", 0.272, 0.6376, 0.817], ["O", 0.4352, 0.9589, 0.8684], ["O", 0.3786, 0.2941, 0.7433], ["O", 0.3774, 0.4666, 0.8304], ["Y", 0.531, 0.434, 0.7226], ["O", 0.6828, 0.2562, 0.484], ["O", 0.9779, 0.9399, 0.4772], ["Y", 0.2882, 0.2872, 0.8091], ["O", 0.9821, 0.9124, 0.6448], ["O", 0.8004, 0.7495, 0.4835], ["O", 0.105, 0.1136, 0.4548], ["O", 0.7436, 0.5026, 0.8418], ["Y", 0.202, 0.0109, 0.7463], ["O", 0.9336, 0.5826, 0.8981], ["Y", 0.4691, 0.7496, 0.5978], ["Y", 0.7861, 0.2199, 0.9265], ["Y", 0.993, 0.9899, 0.9258], ["O", 0.8944, 0.304, 0.8681], ["O", 0.5409, 0.5663, 0.8904], ["O", 0.2067, 0.718, 0.4848], ["Y", 0.6685, 0.6945, 0.6968], ["O", 0.5304, 0.1912, 0.5515], ["O", 0.1256, 0.6331, 0.9805], ["Y", 0.5611, 0.555, 0.8158], ["O", 0.9908, 0.6822, 0.7545], ["Y", 0.3268, 0.6856, 0.6945], ["O", 0.3645, 0.889, 0.4525], ["O", 0.1564, 0.1097, 0.5823], ["Y", 0.3244, 0.5664, 0.5263], ["O", 0.8097, 0.1926, 0.7819], ["O", 0.1218, 0.6383, 0.6759], ["O", 0.4437, 0.241, 0.6391], ["Y", 0.0832, 0.521, 0.7314], ["O", 0.225, 0.4336, 0.9455], ["O", 0.3487, 0.8718, 0.729], ["Y", 0.1607, 0.5299, 0.6176], ["O", 0.0247, 0.8994, 0.5589], ["O", 0.0843, 0.8772, 0.8779], ["Y", 0.5354, 0.16, 0.7554], ["Y", 0.6782, 0.6488, 0.5326], ["O", 0.6344, 0.1785, 0.8801], ["O", 0.5719, 0.0476, 0.6997], ["Y", 0.801, 0.9947, 0.7523], ["Y", 0.5813, 0.9992, 0.5512], ["O", 0.3977, 0.3827, 0.5509], ["Y", 0.7083, 0.9653, 0.8554], ["O", 0.3719, 0.0834, 0.7894], ["O", 0.3932, 0.4823, 0.6754], ["O", 0.0829, 0.6481, 0.8354], ["Y", 0.2869, 0.2886, 0.6818], ["O", 0.6686, 0.3457, 0.6139], ["O", 0.0933, 0.1216, 0.887], ["O", 0.6276, 0.1486, 0.9819], ["O", 0.4787, 0.6829, 0.5314], ["O", 0.2998, 0.0235, 0.9433], ["Y", 0.4176, 0.9601, 0.6686], ["Y", 0.1108, 0.3042, 0.9043], ["Y", 0.3399, 0.2047, 0.5823], ["O", 0.4446, 0.4636, 0.4714], ["O", 0.8568, 0.0686, 0.8839], ["O", 0.1432, 0.1259, 0.8023], ["O", 0.6075, 0.5956, 0.6032], ["O", 0.2499, 0.0815, 0.6815], ["Y", 0.9629, 0.1428, 0.8298], ["Y", 0.232, 0.006, 0.855], ["O", 0.7815, 0.829, 0.7232], ["Y", 0.848, 0.8389, 0.5974], ["O", 0.9657, 0.268, 0.9568]]}, "definitions": "The barrier for holes is the channel's valence edge less the insulator's, and that for electrons is the insulator's conduction edge less the channel's. By our own rule, the glass's valence edge passes over one filled level for every 20 anions, which in oxides usually puts it 0.2 to 0.7 eV under the highest, and with nitrogen can put it further. Its conduction edge passes over up to as many empty levels that are spread over fewer than ten atoms.", "run_times": ["r²SCAN and HSE06 on the channel's crystal in our DFT code (8 atoms): 40 s on 16 vCPUs (AMD EPYC).", "melt, quench and vibrations of the glass with PET-MAD, 6 runs (100 atoms): 794 to 1,457 s each on 4 vCPUs (AMD EPYC, Intel Xeon).", "r²SCAN relaxation of the glass in our DFT code, 6 runs (100 atoms): 71 to 793 s each on 16 vCPUs (AMD EPYC, Intel Xeon).", "levels of the glass in our DFT code, once with HSE06 and twice with dielectric-dependent PBE0, 6 runs (100 atoms): 268 to 374 s each on 16 vCPUs (AMD EPYC, Intel Xeon).", "melt and quench of the insulator on the channel with PET-MAD, 10 runs (219 atoms): 549 to 1,257 s each on 16 vCPUs (AMD EPYC, Intel Xeon).", "r²SCAN relaxation of the stack in our DFT code, 10 runs (219 atoms): 141 to 454 s each on 16 vCPUs (AMD EPYC, Intel Xeon)."]}